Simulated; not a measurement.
{"material": "amorphous SiO₂/largely crystalline HfO₂ with an oxide layer of 50% Ba and 50% V", "family": "dipole layers between amorphous silica and largely crystalline hafnia", "design": {"dopant": "Ba", "codopant": "V", "share": 50}, "added_cations_1e14_per_cm2": {"Ba": 3.63, "V": 3.63}, "method": "Learned potentials made this structure. NEP89 quenched the two films, and PET-MAD relaxed them, and then, with every mass set to 25 u, melted the middle of the stack at 5000 K, held it at 3200 K for 4.5 ps, cooled it to 1400 K in 9 ps and then to 100 K, and relaxed it. r²SCAN at 500 eV (PAW, Γ point, dipole correction) then relaxed it for up to 12 steps, towards 0.12 eV/Å. Atoms tagged 0 stayed where the potentials put them, and those tagged 2 moved as one body. The undoped stacks' and crystalline oxides' values were calculated beforehand in the DFT code, with the same PAW files. A threshold shift is the vacuum step of a blank, which is the same stack with a layer of HfO₂, less this stack's.", "check_against_measurements": "This method missed its check: for six elements, differences between mean shifts were 0.32 V off, where 0.25 was allowed and predicting no change gives 0.44. That supports a large change's direction, and not its size. The other quantities are unchecked. No measured shift was compared for Ba. No measured shift was compared for V.", "limits": "There is no silicon channel, gate metal or fixed charge, and the layer was put at the interface by hand. The potentials have no explicit long-range electrostatics. PET-MAD's energies favour large dipoles more than r²SCAN's do, so it probably exaggerates differences between layers. The slab's free faces can set its gap. The melt's height is fixed by an assumed volume for each oxide, which the added thickness mostly repeats.", "note": "This is one small glass. Its step scatters from glass to glass by 0.6 to 1.2 V, depending on the layer, so only the mean of many is a prediction. A state's shares are as the DFT code divides it among the atoms, and another division would give other shares.", "zero_of_the_shifts": "The blank only adds HfO₂ to HfO₂, which should shift nothing, yet its vacuum step lies 0.26 ± 0.05 V from that of the stack with no layer, for an unknown cause. So the zero of these shifts is unsure by about that much, and those from the blank were mostly more negative than the measured ones.", "threshold_shift_of_all_cells_V": {"mean": -0.621, "standard_error": 0.083, "cells": 127, "mean_from_the_stack_with_no_layer": -0.362}, "r2SCAN": {"vacuum_step_hafnia_less_silica_eV": -1.678, "slab_gap_eV": 1.461, "highest_filled_state_shares": {"O": 0.93, "Si": 0.04, "Hf": 0.0, "Ba": 0.02, "V": 0.0}, "lowest_empty_state_shares": {"O": 0.23, "Si": 0.0, "Hf": 0.03, "Ba": 0.01, "V": 0.73}, "threshold_shift_V": 0.904, "largest_force_left_eV_per_angstrom": 0.118, "dopants": {"Ba": {"effective_coordination_number": 5.46, "oxygen_bond_angstrom": 2.709, "share_of_its_oxygens_on_Si": 0.3, "share_of_its_oxygens_on_Hf": 0.5}, "V": {"effective_coordination_number": 3.97, "oxygen_bond_angstrom": 1.718, "share_of_its_oxygens_on_Si": 0.35, "share_of_its_oxygens_on_Hf": 0.41}}, "Si_O_Si_bridges": 42, "oxygens_on_one_Si": 12, "O_O_bonds": 0}, "structure_from_the_learned_potentials": {"cell_angstrom": [10.5, 10.5, 30.0], "elements": "O O O O O O Si O O O O Si O Si O O O O O O Si Si O O O Si O O Si Si O O Si O O O Si Si O O O Si O Si O Si O O O O O Si Si Si O O Si Si O Si O Si O Si O O O Si O O O Si O O O Hf O O O Hf Hf Hf O O O Hf Hf O O O O O O O O O O O Hf O O Hf O Hf O Hf O O Hf Hf O O Hf O O Hf Hf Hf O O O O O Hf Hf Hf O O O O O O Hf O O O Hf Hf O O Hf Hf O O O Ba O O Ba O O O V O V V Ba O O V O O O O Ba O", "tags": "1000110101101101010001000110101111010011010010111001100011011011001000101211222212112122121222211111122121122121211221122221211112122112111222121111111111111111111111", "positions_angstrom": [[3.84, 6.031, 13.608], [0.661, 9.747, 8.219], [6.392, 0.08, 5.954], [7.056, 6.276, 7.844], [3.432, 10.001, 17.373], [6.558, 4.464, 9.673], [3.548, 4.322, 8.466], [1.744, 1.208, 12.74], [1.014, 5.761, 5.596], [1.794, 8.969, 10.53], [4.979, 8.273, 12.403], [2.032, 4.522, 5.895], [10.405, 7.327, 10.394], [7.193, 9.583, 9.93], [0.21, 8.219, 6.101], [8.785, 2.44, 9.556], [8.786, 9.761, 6.944], [3.284, 5.134, 9.888], [6.623, 9.384, 8.368], [3.448, 2.837, 9.113], [7.683, 5.137, 8.775], [5.402, 9.854, 12.314], [4.848, 4.446, 7.496], [6.923, 8.059, 6.019], [3.56, 4.6, 5.243], [10.23, 5.997, 9.457], [7.328, 4.703, 13.82], [0.083, 6.417, 8.007], [1.593, 10.198, 9.498], [8.781, 2.547, 7.968], [7.863, 8.259, 10.643], [1.779, 3.45, 11.54], [3.165, 1.264, 13.554], [3.739, 2.728, 13.746], [0.452, 0.403, 5.841], [9.884, 1.981, 11.861], [10.4, 6.648, 6.397], [6.131, 1.59, 6.521], [0.63, 4.753, 9.826], [6.581, 10.07, 13.458], [1.228, 3.154, 5.446], [0.999, 1.967, 11.546], [7.602, 1.926, 7.081], [0.953, 1.858, 6.407], [10.256, 8.492, 12.33], [5.069, 4.354, 5.89], [8.712, 5.797, 9.81], [5.901, 10.036, 10.796], [7.323, 2.048, 11.865], [2.431, 1.623, 7.016], [10.278, 2.245, 7.461], [2.69, 0.719, 16.533], [8.526, 1.649, 10.918], [3.51, 1.493, 8.209], [5.62, 2.829, 5.57], [5.017, 1.381, 7.675], [9.13, 7.673, 11.452], [8.161, 6.041, 13.847], [8.871, 6.285, 5.911], [1.909, 4.904, 10.794], [1.032, 1.065, 10.191], [7.275, 6.494, 6.252], [8.666, 6.429, 12.349], [1.216, 7.924, 11.665], [2.263, 4.556, 7.507], [8.531, 4.134, 7.836], [8.378, 0.145, 10.247], [10.399, 9.663, 6.773], [6.222, 5.468, 5.497], [3.064, 0.186, 9.018], [6.366, 9.09, 16.254], [7.186, 9.444, 6.833], [2.779, 0.482, 14.939], [4.085, 10.235, 24.745], [2.009, 4.418, 19.557], [9.127, 8.088, 20.601], [9.322, 2.588, 22.743], [7.582, 7.795, 24.699], [7.587, 10.238, 24.747], [5.833, 3.836, 24.327], [5.958, 2.622, 20.553], [7.584, 1.178, 23.222], [10.101, 3.484, 15.631], [7.512, 3.927, 20.92], [4.083, 2.542, 24.694], [0.654, 0.576, 19.029], [4.088, 6.422, 23.221], [9.334, 0.058, 22.933], [7.369, 7.429, 14.314], [4.082, 4.986, 24.753], [4.02, 8.393, 14.98], [2.328, 2.582, 22.742], [0.588, 4.982, 24.757], [9.33, 7.836, 22.742], [5.836, 0.059, 22.93], [5.909, 6.25, 19.197], [0.619, 5.503, 17.14], [7.408, 9.075, 20.418], [2.579, 2.836, 20.645], [7.589, 6.611, 21.104], [0.603, 1.717, 21.0], [5.837, 9.087, 24.319], [5.83, 2.586, 22.739], [3.934, 5.525, 19.031], [7.583, 4.987, 24.757], [9.19, 2.618, 20.624], [2.297, 6.884, 19.045], [0.578, 2.54, 24.698], [9.332, 3.837, 24.332], [5.837, 7.862, 20.559], [5.836, 5.306, 22.937], [4.023, 6.588, 20.997], [7.584, 6.426, 23.227], [4.334, 3.885, 20.384], [3.996, 6.598, 17.229], [2.338, 9.084, 24.32], [0.588, 6.42, 23.225], [3.939, 10.486, 19.53], [1.168, 0.711, 17.081], [2.344, 7.831, 22.735], [7.577, 2.544, 24.7], [4.092, 7.793, 24.693], [9.336, 5.31, 22.945], [0.525, 5.788, 19.165], [4.084, 1.173, 23.22], [7.701, 5.22, 19.362], [0.572, 6.947, 21.022], [2.052, 9.657, 19.755], [9.486, 1.689, 18.891], [0.593, 7.79, 24.692], [6.542, 3.473, 18.736], [2.336, 5.304, 22.935], [9.335, 9.089, 24.325], [2.526, 1.554, 19.184], [9.732, 4.386, 19.824], [0.586, 10.231, 24.75], [4.57, 8.382, 16.938], [2.46, 7.97, 20.703], [4.156, 1.395, 21.127], [2.332, 0.056, 22.931], [0.583, 1.172, 23.224], [2.334, 3.836, 24.327], [9.426, 6.006, 14.887], [5.837, 7.835, 22.735], [8.392, 4.873, 17.339], [8.167, 2.228, 14.289], [4.203, 0.342, 12.67], [9.949, 9.522, 19.499], [7.677, 10.447, 18.229], [3.651, 2.007, 16.809], [1.736, 6.284, 11.636], [4.474, 4.207, 17.517], [5.29, 2.669, 17.521], [5.247, 8.923, 18.797], [7.264, 9.093, 14.785], [9.705, 4.947, 16.279], [5.583, 4.02, 11.845], [5.406, 1.333, 18.851], [7.571, 1.375, 21.045], [3.728, 7.67, 13.49], [2.201, 8.287, 12.959], [8.616, 9.871, 15.215], [6.321, 2.317, 16.308], [4.194, 9.136, 21.023], [2.824, 4.388, 15.461], [9.173, 6.802, 19.056]]}, "structure_after_r2SCAN": {"cell_angstrom": [10.5, 10.5, 30.0], "elements": "O O O O O O Si O O O O Si O Si O O O O O O Si Si O O O Si O O Si Si O O Si O O O Si Si O O O Si O Si O Si O O O O O Si Si Si O O Si Si O Si O Si O Si O O O Si O O O Si O O O Hf O O O Hf Hf Hf O O O Hf Hf O O O O O O O O O O O Hf O O Hf O Hf O Hf O O Hf Hf O O Hf O O Hf Hf Hf O O O O O Hf Hf Hf O O O O O O Hf O O O Hf Hf O O Hf Hf O O O Ba O O Ba O O O V O V V Ba O O V O O O O Ba O", "tags": "1000110101101101010001000110101111010011010010111001100011011011001000101211222212112122121222211111122121122121211221122221211112122112111222121111111111111111111111", "positions_angstrom": [[3.792, 5.93, 13.62], [0.661, 9.747, 8.219], [6.392, 0.08, 5.954], [7.056, 6.276, 7.844], [3.654, 9.867, 17.416], [6.553, 4.448, 9.651], [3.548, 4.322, 8.466], [1.759, 1.205, 12.804], [1.014, 5.761, 5.596], [1.804, 8.948, 10.536], [4.925, 8.171, 12.432], [2.032, 4.522, 5.895], [10.415, 7.302, 10.389], [7.187, 9.536, 9.941], [0.21, 8.219, 6.101], [8.789, 2.392, 9.551], [8.786, 9.761, 6.944], [3.282, 5.13, 9.887], [6.623, 9.384, 8.368], [3.448, 2.837, 9.113], [7.683, 5.137, 8.775], [5.371, 9.744, 12.316], [4.848, 4.446, 7.496], [6.923, 8.059, 6.019], [3.56, 4.6, 5.243], [10.233, 5.974, 9.451], [7.422, 4.632, 13.842], [0.083, 6.417, 8.007], [1.601, 10.177, 9.502], [8.781, 2.547, 7.968], [7.861, 8.209, 10.653], [1.781, 3.425, 11.542], [3.213, 1.202, 13.571], [3.836, 2.65, 13.75], [0.452, 0.403, 5.841], [9.899, 1.94, 11.868], [10.4, 6.648, 6.397], [6.131, 1.59, 6.521], [0.637, 4.732, 9.822], [6.567, 9.945, 13.445], [1.228, 3.154, 5.446], [1.022, 1.936, 11.577], [7.602, 1.926, 7.081], [0.953, 1.858, 6.407], [10.246, 8.474, 12.321], [5.069, 4.354, 5.89], [8.718, 5.776, 9.816], [5.878, 9.938, 10.802], [7.341, 2.034, 11.871], [2.431, 1.623, 7.016], [10.278, 2.245, 7.461], [2.928, 0.6, 16.582], [8.535, 1.617, 10.921], [3.51, 1.493, 8.209], [5.62, 2.829, 5.57], [5.017, 1.381, 7.675], [9.141, 7.627, 11.447], [8.271, 5.962, 13.857], [8.871, 6.285, 5.911], [1.911, 4.881, 10.796], [1.051, 1.03, 10.228], [7.275, 6.494, 6.252], [8.747, 6.359, 12.352], [1.212, 7.903, 11.67], [2.263, 4.556, 7.507], [8.531, 4.134, 7.836], [8.358, 0.103, 10.286], [10.399, 9.663, 6.773], [6.222, 5.468, 5.497], [3.064, 0.186, 9.018], [6.491, 8.992, 16.249], [7.186, 9.444, 6.833], [2.908, 0.418, 14.977], [4.4, 10.102, 24.808], [2.316, 4.285, 19.61], [9.428, 7.943, 20.652], [9.636, 2.456, 22.806], [7.896, 7.662, 24.762], [7.902, 10.105, 24.81], [6.147, 3.703, 24.39], [6.268, 2.466, 20.613], [7.898, 1.045, 23.285], [10.216, 3.388, 15.642], [7.816, 3.789, 20.984], [4.397, 2.409, 24.757], [0.945, 0.442, 19.123], [4.402, 6.29, 23.284], [9.649, -0.074, 22.996], [7.461, 7.347, 14.309], [4.396, 4.853, 24.816], [4.029, 8.232, 15.054], [2.642, 2.449, 22.805], [0.902, 4.849, 24.82], [9.644, 7.703, 22.804], [6.151, -0.074, 22.993], [6.208, 6.089, 19.281], [0.824, 5.361, 17.164], [7.704, 8.919, 20.408], [2.893, 2.696, 20.699], [7.9, 6.478, 21.168], [0.911, 1.583, 21.062], [6.151, 8.954, 24.382], [6.145, 2.453, 22.802], [4.238, 5.381, 19.1], [7.897, 4.854, 24.82], [9.49, 2.484, 20.685], [2.596, 6.757, 19.085], [0.892, 2.407, 24.76], [9.646, 3.704, 24.394], [6.136, 7.723, 20.607], [6.15, 5.174, 23.0], [4.32, 6.444, 21.058], [7.899, 6.293, 23.29], [4.645, 3.73, 20.437], [4.308, 6.4, 17.275], [2.652, 8.951, 24.383], [0.903, 6.287, 23.287], [4.227, 10.335, 19.584], [1.422, 0.625, 17.175], [2.658, 7.698, 22.798], [7.891, 2.411, 24.763], [4.406, 7.66, 24.756], [9.65, 5.177, 23.008], [0.822, 5.646, 19.191], [4.398, 1.04, 23.282], [7.997, 5.073, 19.421], [0.875, 6.796, 21.075], [2.344, 9.53, 19.861], [9.76, 1.526, 18.971], [0.907, 7.658, 24.754], [6.857, 3.291, 18.804], [2.65, 5.171, 22.997], [9.65, 8.956, 24.388], [2.831, 1.427, 19.243], [10.029, 4.237, 19.844], [0.9, 10.098, 24.813], [4.747, 8.228, 16.969], [2.753, 7.821, 20.763], [4.464, 1.247, 21.184], [2.647, -0.077, 22.994], [0.898, 1.039, 23.287], [2.648, 3.703, 24.39], [9.539, 5.922, 14.902], [6.151, 7.702, 22.798], [8.588, 4.808, 17.365], [8.294, 2.143, 14.262], [4.182, 0.248, 12.65], [10.257, 9.365, 19.551], [7.972, 10.292, 18.22], [3.947, 1.847, 16.858], [1.732, 6.263, 11.631], [4.784, 4.033, 17.603], [5.58, 2.496, 17.587], [5.478, 8.737, 18.827], [7.341, 9.016, 14.75], [9.882, 4.862, 16.288], [5.629, 4.013, 11.861], [5.709, 1.161, 18.904], [7.88, 1.235, 21.119], [3.69, 7.57, 13.537], [2.18, 8.231, 12.998], [8.685, 9.835, 15.122], [6.617, 2.126, 16.379], [4.502, 8.991, 21.08], [3.096, 4.26, 15.596], [9.477, 6.665, 19.108]]}, "run_times": ["melt and quench of 2 cells with the learned potential PET-MAD, 64 runs (166 atoms): 2,913 to 5,235 s each on 4 vCPUs (AMD EPYC, Intel Xeon).", "r²SCAN relaxation, 128 runs (166 atoms): 122 to 1,188 s each on 16 vCPUs (AMD EPYC, Intel Xeon).", "HSE06 single point, 4 runs (166 atoms): 581 to 1,053 s each on 16 vCPUs (AMD EPYC)."]}